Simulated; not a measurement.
{"film": "amorphous In–Ga oxide (In:Ga = 2:1)", "defect": "one added H", "series": "Added H atoms in amorphous In–Ga oxide (In:Ga = 2:1), from site to site", "method": "Plane-wave PAW DFT in our DFT code, at the one k-point (¼, ¼, ¼) and at the film's own fixed lattice. r²SCAN found the structures, with the middle of a smooth cutoff at 330 eV in the searches and then at 540 eV. HSE06, DD-PBE0 and HISS are single points at those structures, at 510 eV. DD-PBE0 has 1/ε∞ = 0.259 of exact exchange, by the film's calculated ε∞, and HISS is a double range-separated hybrid. An even number of electrons was relaxed without spin, and then tested for a lower magnetic state in r²SCAN, but in the hybrids only at saddles with a narrow gap. \"HSE06, relaxed\" is no single point, but has each structure converged again in HSE06. At each charge DFT relaxed starting structures about the site, and for a full shell that stayed there a learned potential proposed more. The lowest form at the site was taken, which needn't be the lowest in the cell. Where hops were searched, it then settled, step by step, into any lower minimum that it reaches with its electrons kept, either over less than 0.2 eV or, if that minimum is no hop away, by a way no higher than its lowest hop. Values are for the settled form unless they say otherwise. H was searched throughout one sphere, of radius 3.5 Å about an O, so its forms lie at different places. At +1 it's a hydroxyl. At −1 it was searched as H⁻ on metal, and separately as a hydroxyl beside two electrons that metals trap within 4.2 Å of the H, and a level takes the lower of those in each method unless it says otherwise. That second search mostly began by drawing two metals together as the O between them made way. It had no learned potential, hops or settling, so how fast its form arises is unknown, and charge 0 wasn't started from it. A hop moves an O or H by over 1.5 Å to another site, or changes what an H is bonded to. It keeps any trapped electrons at every minimum and saddle on its way, and in r²SCAN has a barrier back of at least 0.15 eV. Its barrier is r²SCAN's highest saddle over the start, with no zero-point energy or correction for images. Where it has several, those within 0.1 eV of that one were tested too, and some lower ones, as where its prefactor is large. Its rate adds the waiting time over any of them that lengthens the wait by a quarter or more in some method. An untested one may still be the slowest. A rate is along that one way, and counts no time in any minimum but the start. A hop's end may fall further. A single hop may be undone, so these aren't the activation energies of diffusion. Climbing-image nudged elastic bands (NEBs) ran towards the likeliest neighbouring minima. A saddle was sought at each hump, and any that converged was relaxed down both sides, until saddles, or NEBs with no hump, joined the two ends, or a few rounds had run. The lowest hops found are given, with each sort of end in turn. Rates are from harmonic transition-state theory with quantum modes and no thermal expansion, times Skodje and Truhlar's tunnelling factor for a parabolic barrier. A prefactor is one saddle's rate divided by exp(−barrier/kT), so it includes the zero-point energy, which the barrier leaves out. Every method's rate has r²SCAN's prefactor, in which any other mode within 15 cm⁻¹ of zero counts as 15. The modes are the whole cell's, at the lower cutoff. Structures and charges are r²SCAN's. In, Ga and Zn count as bonded to O within 2.65, 2.35 and 2.5 Å, and to H within 2.45, 2.2 and 2.25. A bond to O is broken or made if it passes that by 0.15 Å on both sides. Coordinates are in Å from the O, the vacant site, the H or the middle of two H.", "film's_making": "The film is modelled by 8 cubic, periodic and stoichiometric cells of 180 atoms, with no surface and no hydrogen of their own. A learned potential cooled each from a melt, at 10 K/ps from 1,900 to 700 K, at no pressure. r²SCAN relaxed the cells to zero pressure, though a cube keeps a shear stress of about 1 GPa, and aged them: it put a vacancy (neutral, and +2) or a proton at each O, or a hydride beside each metal atom, relaxed, undid that and relaxed again, and kept any form that was over 0.04 eV lower with no O–O or metal–metal bond. A wider search can still find lower ones. A sputtered or ALD film isn't made so, and its structure may differ.", "known_errors": "At 34 sites r²SCAN's search was repeated with twice the effort and another seed. Of their 50 lowest barriers, 37 stayed within 0.05 eV. The rest moved by a median of 24%, and three several-fold, mostly as the defect began in another form. At the full cutoff and with opposite finite differences, 12 hops' r²SCAN prefactors moved by 0.08 of a decade (root mean square; 20%), but the harmonic approximation itself wasn't tested. Converged again in cells eight times as large, in r²SCAN at the lower cutoff, 61 barriers moved by 0.10 eV (root mean square; 12% of their mean), and most where the defect rearranges the film widely. Nine more had saddles whose filled level lay over r²SCAN's conduction edge or within 0.3 eV of it, and at least four of those ionised. Even with their electrons kept at the defect, the nine fell by 25% on average (17% in HSE06 at those structures), and two by over 75%. At the same structures, 31 r²SCAN barriers differed in VASP by 0.05 eV (root mean square; 6%). Against the RPA at the same structures, 36 barriers of defects with H were on average 12% lower in r²SCAN, and 7 to 8% in HSE06 and DD-PBE0, while HISS's scattered by 12%. For 24 of bare vacancies, the root mean square difference was 5% in HSE06 and DD-PBE0, 10% in r²SCAN and 14% in HISS. ", "lab_check": "We found no measurement of single hops in a film, or of H⁻'s, so only H⁺'s long-range diffusion was tested. For H⁺ in crystalline In₂O₃, HSE06's diffusivity at 450 °C was 6 times the measured one, within our bar of 30 times, but its activation energy was 44% (0.21 eV) too high, which misses our bar of 25%. In amorphous InGaZnO₄, HSE06's diffusivity (a geometric mean of eight cells) was off from four measured ones by a factor of 12 (from the logarithms' root mean square), within the bar of 30, being about 12 times too low at 100 °C and 19 times too high at 400. Its activation energy was 54% (0.44 eV) over the slope through those four, which misses the bar of 25%, and the other methods' were 46 to 68% over. The search was widened after the first comparison, in which HSE06 had a factor of 14 and 61%. The four are from one study, by way of a later paper's figure, of films rich in H whose ratio we took to be 1:1:1, and don't lie on one line: deuterium's slope up to 200 °C is 0.89 eV, and H's from 300 °C is 1.29. In crystalline ZnO, where we set no bar as measured slopes disagree, HSE06's diffusivity at 300 °C was about 85 times two measured ones, which traps may lower. Models of films' anneals and transistors' drift that were built on like calculations have missed their tests against measurements.", "cell": {"atoms": "In48 Ga24 O108", "side_Å": 13.25, "film's_density_g/cm³": 6.44}, "site": "cell 1, site 125, an O that was chosen at random, apart from its cell's others", "charges": [{"charge": "+1", "start": {"hydrogen_is": "a hydroxyl", "hydrogen": [{"nearest_O_Å": 0.973, "next_O_Å": 2.25, "between_those_O_Å": 2.97, "nearest_O's_metals": "Ga at 1.91 Å (5 O), In at 2.32 Å (6 O)", "Bader_charge_e": 0.6}]}, "search": "16 relaxations at neighbouring places, 27 NEBs and 33 saddles", "hops": [{"hop": "the proton moves to another O", "saddles_on_the_way": 1, "H_moves_Å": [1.46], "film's_change": {"furthest_move": "Ga by 0.87 Å", "move_over_0.5_Å": "1 Ga", "bonds_broken": "1 Ga–O", "bonds_made": "1 Ga–O"}, "saddle": {"its_unstable_mode_moves_most": "H", "hydrogen": [{"nearest_O_Å": 1.167, "next_O_Å": 1.36, "between_those_O_Å": 2.51, "nearest_O's_metals": "Ga at 1.95 Å (4 O), In at 2.24 Å (6 O), In at 2.51 Å (5 O)", "Bader_charge_e": 0.62}], "atoms_within_3.5_Å_of_the_moving_H_xyz": "H 0.00 0.00 0.00; O 0.09 -0.91 0.73; O -0.27 1.16 -0.66; O 1.30 -0.84 -2.00; Ga 0.94 2.38 0.07; In -0.57 0.30 2.49; O 2.46 1.24 0.14; Ga 1.55 -2.17 1.00; O 0.25 2.14 1.88; In -2.31 -1.61 0.55; O -2.54 -0.54 -1.28; Ga 2.75 -0.16 -0.99; O -2.46 0.14 1.62; In -2.28 1.49 -1.23; Ga 1.02 0.53 -3.18; In 0.44 -2.87 -1.84; O 3.10 -1.50 0.22", "imaginary_wavenumber_cm⁻¹": 873}, "end": {"hydrogen_is": "a hydroxyl", "hydrogen": [{"nearest_O_Å": 0.976, "next_O_Å": 2.22, "between_those_O_Å": 2.93, "nearest_O's_metals": "Ga at 1.98 Å (4 O), In at 2.27 Å (6 O)", "Bader_charge_e": 0.6}]}, "end_over_the_start_eV": {"r²SCAN": 0.44, "HSE06": 0.37, "DD-PBE0": 0.37, "HISS": 0.32, "HSE06, relaxed": 0.35}, "barrier_eV": {"r²SCAN": 0.75, "HSE06": 0.72, "DD-PBE0": 0.72, "HISS": 0.76, "HSE06, relaxed": 0.66}, "barrier's_range_across_methods": {"eV": 0.1, "percent_of_their_mean": 13}, "repeats": [{"method": "Exact exchange with RPA correlation in our DFT code, on r²SCAN's orbitals, with a screening cutoff of 200 eV and at the same k-point and structures. The program warns of so coarse a mesh, but in one InGaZnO₄ cell a 2×2×2 one moved a level and two barriers by under 0.01 eV (about 1% of a barrier).", "barrier_eV": 0.79}], "zero-point_change_eV": -0.1, "rates": {"100 °C": {"prefactor_THz": 350.0, "log10_of_the_rate_per_second": {"r²SCAN": 4.4, "HSE06": 4.9, "DD-PBE0": 4.8, "HISS": 4.3, "HSE06, relaxed": 5.6}, "range_in_decades": 1.3, "H's_rate_over_D's": 4.7}, "250 °C": {"prefactor_THz": 110.0, "log10_of_the_rate_per_second": {"r²SCAN": 6.8, "HSE06": 7.1, "DD-PBE0": 7.0, "HISS": 6.7, "HSE06, relaxed": 7.7}, "range_in_decades": 0.9, "H's_rate_over_D's": 3.0}, "400 °C": {"prefactor_THz": 57.0, "log10_of_the_rate_per_second": {"r²SCAN": 8.1, "HSE06": 8.4, "DD-PBE0": 8.3, "HISS": 8.1, "HSE06, relaxed": 8.8}, "range_in_decades": 0.7, "H's_rate_over_D's": 2.4}}}, {"hop": "the proton moves to another O", "saddles_on_the_way": 1, "H_moves_Å": [3.27], "film's_change": {"furthest_move": "Ga by 1.04 Å", "move_over_0.5_Å": "1 Ga", "bonds_broken": "1 Ga–O", "bonds_made": "1 Ga–O"}, "saddle": {"its_unstable_mode_moves_most": "H", "hydrogen": [{"nearest_O_Å": 0.985, "next_O_Å": 1.69, "between_those_O_Å": 2.5, "nearest_O's_metals": "Ga at 1.91 Å (4 O), Ga at 1.92 Å (5 O)", "Bader_charge_e": 0.61}], "atoms_within_3.5_Å_of_the_moving_H_xyz": "H 0.00 0.00 0.00; O 0.70 -0.42 -0.56; O -1.41 -0.51 0.77; Ga -0.34 -0.01 2.18; Ga -0.17 -1.97 -1.26; In -1.43 0.88 -1.80; O -1.08 2.32 -0.33; Ga 1.75 0.20 -2.04; O 1.13 -1.22 2.21; O 0.74 1.50 2.27; O -1.58 -1.22 -2.17; O 2.07 1.84 -1.17; Ga 1.45 -2.59 1.04; O 0.00 -3.25 0.02; In 2.13 2.33 0.89; O 0.36 0.71 -3.21; O 1.20 -1.85 -2.56; O -1.91 1.83 2.28", "imaginary_wavenumber_cm⁻¹": 185}, "end": {"hydrogen_is": "a hydroxyl", "hydrogen": [{"nearest_O_Å": 0.972, "next_O_Å": 2.14, "between_those_O_Å": 3.1, "nearest_O's_metals": "Ga at 1.97 Å (4 O), Ga at 2.00 Å (5 O), In at 2.40 Å (6 O)", "Bader_charge_e": 0.59}]}, "end_over_the_start_eV": {"r²SCAN": 0.75, "HSE06": 0.69, "DD-PBE0": 0.68, "HISS": 0.58, "HSE06, relaxed": 0.69}, "barrier_eV": {"r²SCAN": 1.21, "HSE06": 1.13, "DD-PBE0": 1.13, "HISS": 1.06, "HSE06, relaxed": 1.14}, "barrier's_range_across_methods": {"eV": 0.14, "percent_of_their_mean": 13}, "zero-point_change_eV": -0.01, "rates": {"100 °C": {"prefactor_THz": 13.0, "log10_of_the_rate_per_second": {"r²SCAN": -3.2, "HSE06": -2.1, "DD-PBE0": -2.1, "HISS": -1.3, "HSE06, relaxed": -2.3}, "range_in_decades": 1.9, "H's_rate_over_D's": 1.4}, "250 °C": {"prefactor_THz": 12.0, "log10_of_the_rate_per_second": {"r²SCAN": 1.5, "HSE06": 2.2, "DD-PBE0": 2.2, "HISS": 2.8, "HSE06, relaxed": 2.1}, "range_in_decades": 1.4, "H's_rate_over_D's": 1.3}, "400 °C": {"prefactor_THz": 12.0, "log10_of_the_rate_per_second": {"r²SCAN": 4.0, "HSE06": 4.6, "DD-PBE0": 4.6, "HISS": 5.1, "HSE06, relaxed": 4.5}, "range_in_decades": 1.1, "H's_rate_over_D's": 1.3}}}, {"hop": "the proton moves to another O", "saddles_on_the_way": 1, "H_moves_Å": [2.69], "film's_change": {"furthest_move": "Ga by 0.82 Å", "move_over_0.5_Å": "1 Ga and 1 O", "bonds_broken": "1 Ga–O", "bonds_made": "2 Ga–O"}, "saddle": {"its_unstable_mode_moves_most": "H", "hydrogen": [{"nearest_O_Å": 0.974, "next_O_Å": 2.11, "between_those_O_Å": 2.97, "nearest_O's_metals": "In at 2.14 Å (5 O), In at 2.20 Å (5 O), In at 2.36 Å (6 O)", "Bader_charge_e": 0.59}], "atoms_within_3.5_Å_of_the_moving_H_xyz": "H 0.00 0.00 0.00; O -0.26 0.18 0.92; O -0.62 -0.12 -2.01; Ga 0.93 0.77 -1.85; O 2.10 -0.51 -1.03; In -0.90 -1.79 1.49; In -2.07 1.69 0.81; O -1.05 2.50 -0.79; In 0.81 1.37 2.42; O 1.68 2.21 -1.04; O -0.31 -2.97 -0.13; O -2.80 -1.69 0.66; O 2.69 0.95 1.83; O -0.40 2.94 1.75", "imaginary_wavenumber_cm⁻¹": 241}, "end": {"hydrogen_is": "a hydroxyl", "hydrogen": [{"nearest_O_Å": 0.991, "next_O_Å": 1.72, "between_those_O_Å": 2.7, "nearest_O's_metals": "In at 2.13 Å (5 O), In at 2.16 Å (5 O), In at 2.61 Å (6 O)", "Bader_charge_e": 0.61}]}, "end_over_the_start_eV": {"r²SCAN": 1.02, "HSE06": 0.97, "DD-PBE0": 0.98, "HISS": 1.0, "HSE06, relaxed": 0.98}, "barrier_eV": {"r²SCAN": 1.36, "HSE06": 1.25, "DD-PBE0": 1.24, "HISS": 1.1, "HSE06, relaxed": 1.25}, "barrier's_range_across_methods": {"eV": 0.25, "percent_of_their_mean": 20}, "zero-point_change_eV": 0.02, "rates": {"100 °C": {"prefactor_THz": 3.0, "log10_of_the_rate_per_second": {"r²SCAN": -5.8, "HSE06": -4.3, "DD-PBE0": -4.2, "HISS": -2.4, "HSE06, relaxed": -4.5}, "range_in_decades": 3.4, "H's_rate_over_D's": 1.4}, "250 °C": {"prefactor_THz": 3.5, "log10_of_the_rate_per_second": {"r²SCAN": -0.5, "HSE06": 0.5, "DD-PBE0": 0.6, "HISS": 1.9, "HSE06, relaxed": 0.5}, "range_in_decades": 2.4, "H's_rate_over_D's": 1.3}, "400 °C": {"prefactor_THz": 3.7, "log10_of_the_rate_per_second": {"r²SCAN": 2.4, "HSE06": 3.2, "DD-PBE0": 3.3, "HISS": 4.3, "HSE06, relaxed": 3.2}, "range_in_decades": 1.9, "H's_rate_over_D's": 1.2}}}]}, {"charge": "−1", "start": {"hydrogen_is": "H on metal", "hydrogen": [{"nearest_O_Å": 2.463, "its_metals": "Ga at 1.81 Å (5 O), In at 1.83 Å (4 O)", "Bader_charge_e": -0.47}]}, "search": "22 relaxations at neighbouring places, 11 NEBs and 16 saddles", "ionising": "It can give electrons to the conduction band, as it becomes a hydroxyl. In r²SCAN the lowest such way found has its top 1.13 eV over the start. That is only an upper bound, and has no rate, since the band lies well over its true edge at this k-point.", "hops": [{"hop": "H moves among the metals", "saddles_on_the_way": 1, "H_moves_Å": [3.47], "film's_change": {"furthest_move": "O by 0.77 Å", "move_over_0.5_Å": "2 O and 2 In", "bonds_broken": "1 In–O", "bonds_made": "1 In–O"}, "saddle": {"its_unstable_mode_moves_most": "H", "hydrogen": [{"nearest_O_Å": 2.191, "its_metals": "In at 1.78 Å (5 O)", "Bader_charge_e": -0.37}], "atoms_within_3.5_Å_of_the_moving_H_xyz": "H 0.00 0.00 0.00; In -0.02 -1.30 -1.21; O -1.01 1.94 -0.18; O -0.67 -2.18 0.76; Ga 2.43 0.01 0.55; O 1.75 1.72 0.43; O 0.46 0.41 -2.55; O 2.21 -1.44 -0.60; In 0.70 2.21 -1.48; In -2.02 -1.02 1.75; O -0.31 0.85 2.80; In -0.22 2.66 1.56; O 2.04 -1.10 2.09; O -1.80 -2.28 -1.94", "imaginary_wavenumber_cm⁻¹": 161}, "end": {"hydrogen_is": "H on metal", "hydrogen": [{"nearest_O_Å": 2.308, "its_metals": "Ga at 1.75 Å (4 O), In at 1.87 Å (5 O)", "Bader_charge_e": -0.43}]}, "end_over_the_start_eV": {"r²SCAN": 0.79, "HSE06": 0.75, "DD-PBE0": 0.75, "HISS": 0.78, "HSE06, relaxed": 0.74}, "barrier_eV": {"r²SCAN": 1.09, "HSE06": 1.0, "DD-PBE0": 1.0, "HISS": 0.99, "HSE06, relaxed": 0.99}, "barrier's_range_across_methods": {"eV": 0.1, "percent_of_their_mean": 9}, "repeats": [{"method": "Exact exchange with RPA correlation in our DFT code, on r²SCAN's orbitals, with a screening cutoff of 200 eV and at the same k-point and structures. The program warns of so coarse a mesh, but in one InGaZnO₄ cell a 2×2×2 one moved a level and two barriers by under 0.01 eV (about 1% of a barrier).", "barrier_eV": 1.05}], "zero-point_change_eV": -0.02, "rates": {"100 °C": {"prefactor_THz": 190.0, "log10_of_the_rate_per_second": {"r²SCAN": -0.4, "HSE06": 0.8, "DD-PBE0": 0.8, "HISS": 0.8, "HSE06, relaxed": 0.9}, "range_in_decades": 1.3, "H's_rate_over_D's": 1.3}, "250 °C": {"prefactor_THz": 190.0, "log10_of_the_rate_per_second": {"r²SCAN": 3.8, "HSE06": 4.7, "DD-PBE0": 4.7, "HISS": 4.7, "HSE06, relaxed": 4.8}, "range_in_decades": 0.9, "H's_rate_over_D's": 1.2}, "400 °C": {"prefactor_THz": 190.0, "log10_of_the_rate_per_second": {"r²SCAN": 6.2, "HSE06": 6.8, "DD-PBE0": 6.8, "HISS": 6.8, "HSE06, relaxed": 6.9}, "range_in_decades": 0.7, "H's_rate_over_D's": 1.2}}}, {"hop": "H moves among the metals", "saddles_on_the_way": 1, "H_moves_Å": [3.12], "film's_change": {"furthest_move": "O by 1.02 Å", "move_over_0.5_Å": "2 O and 1 In", "bonds_broken": "1 In–O", "bonds_made": "1 In–O"}, "saddle": {"its_unstable_mode_moves_most": "H", "hydrogen": [{"nearest_O_Å": 2.239, "its_metals": "In at 1.82 Å (5 O), In at 2.03 Å (4 O)", "Bader_charge_e": -0.42}], "atoms_within_3.5_Å_of_the_moving_H_xyz": "H 0.00 0.00 0.00; In -0.84 -1.54 -0.47; In 0.62 0.03 1.93; O -0.57 1.68 -1.37; O 2.04 -0.94 0.71; O 1.02 1.93 1.12; O -0.98 -1.44 1.73; O -2.49 -0.24 -0.85; Ga 0.94 2.43 -0.66; Ga -2.20 1.61 -0.33; O 0.17 -1.40 -2.49; In 2.89 0.00 -0.82; In -0.34 0.60 -3.20; O 0.64 -3.34 -0.10; O 1.86 0.49 -2.93", "imaginary_wavenumber_cm⁻¹": 103}, "end": {"hydrogen_is": "H on metal", "hydrogen": [{"nearest_O_Å": 2.32, "its_metals": "In at 1.93 Å (5 O), In at 2.00 Å (5 O)", "Bader_charge_e": -0.45}]}, "end_over_the_start_eV": {"r²SCAN": 1.0, "HSE06": 0.91, "DD-PBE0": 0.91, "HISS": 0.86, "HSE06, relaxed": 0.88}, "barrier_eV": {"r²SCAN": 1.21, "HSE06": 1.13, "DD-PBE0": 1.13, "HISS": 1.1, "HSE06, relaxed": 1.13}, "barrier's_range_across_methods": {"eV": 0.11, "percent_of_their_mean": 10}, "zero-point_change_eV": 0.02, "rates": {"100 °C": {"prefactor_THz": 6.6, "log10_of_the_rate_per_second": {"r²SCAN": -3.6, "HSE06": -2.4, "DD-PBE0": -2.4, "HISS": -2.0, "HSE06, relaxed": -2.4}, "range_in_decades": 1.5, "H's_rate_over_D's": 1.0}, "250 °C": {"prefactor_THz": 7.9, "log10_of_the_rate_per_second": {"r²SCAN": 1.2, "HSE06": 2.0, "DD-PBE0": 2.0, "HISS": 2.3, "HSE06, relaxed": 2.0}, "range_in_decades": 1.1, "H's_rate_over_D's": 1.0}, "400 °C": {"prefactor_THz": 8.5, "log10_of_the_rate_per_second": {"r²SCAN": 3.8, "HSE06": 4.5, "DD-PBE0": 4.5, "HISS": 4.7, "HSE06, relaxed": 4.5}, "range_in_decades": 0.9, "H's_rate_over_D's": 1.0}}}]}], "note_on_the_runs": "A run of rough relaxations has up to four, with the time of all and the steps of the longest.", "run_times": ["rough r²SCAN relaxations of a search, in our DFT code, 10 runs (181 atoms): 137 to 859 s each on 8 vCPUs (AMD EPYC).", "rough r²SCAN bands, with their saddles and descents, in our DFT code, 38 runs (181 atoms): 273 to 2,751 s each on 8 vCPUs (AMD EPYC).", "r²SCAN saddle search and single point, in our DFT code, 6 runs (181 atoms): 214 to 575 s each on 8 vCPUs (AMD EPYC).", "single points in HSE06, DD-PBE0, HISS, with the search for lower states, in our DFT code, 10 runs (181 atoms): 38 to 123 s each on one H200.", "HSE06 saddle search and single point, in our DFT code, 5 runs (181 atoms): 28 to 83 s each on one H200.", "r²SCAN relaxation and single point, in our DFT code, 5 runs (181 atoms): 184 to 334 s each on 8 vCPUs (AMD EPYC).", "HSE06 relaxation and single point, in our DFT code, 5 runs (181 atoms): 20 to 27 s each on one H200.", "the whole cell's rough r²SCAN force constants, by finite differences, in our DFT code, 7 runs (181 atoms): 189 to 204 s each on one H200.", "single point with r²SCAN, then the RPA, in our DFT code, 4 runs (181 atoms): 99 to 107 s each on one H200."]}